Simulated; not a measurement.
{"material": "amorphous SiO₂/largely crystalline HfO₂ with an oxide layer of 75% Ta and 25% Lu", "family": "dipole layers between amorphous silica and largely crystalline hafnia", "design": {"dopant": "Lu", "codopant": "Ta", "share": 75}, "added_cations_1e14_per_cm2": {"Lu": 1.81, "Ta": 5.44}, "method": "Learned potentials made this structure. NEP89 quenched the two films, and PET-MAD relaxed them, and then, with every mass set to 25 u, melted the middle of the stack at 5000 K, held it at 3200 K for 4.5 ps, cooled it to 1400 K in 9 ps and then to 100 K, and relaxed it. r²SCAN at 500 eV (PAW, Γ point, dipole correction) then relaxed it for up to 12 steps, towards 0.12 eV/Å. Atoms tagged 0 stayed where the potentials put them, and those tagged 2 moved as one body. The undoped stacks' and crystalline oxides' values were calculated beforehand in the DFT code, with the same PAW files. A threshold shift is the vacuum step of a blank, which is the same stack with a layer of HfO₂, less this stack's.", "check_against_measurements": "This method missed its check: for six elements, differences between mean shifts were 0.32 V off, where 0.25 was allowed and predicting no change gives 0.44. That supports a large change's direction, and not its size. The other quantities are unchecked. No measured shift was compared for Lu.", "limits": "There is no silicon channel, gate metal or fixed charge, and the layer was put at the interface by hand. The potentials have no explicit long-range electrostatics. PET-MAD's energies favour large dipoles more than r²SCAN's do, so it probably exaggerates differences between layers. The slab's free faces can set its gap. The melt's height is fixed by an assumed volume for each oxide, which the added thickness mostly repeats.", "note": "This is one small glass. Its step scatters from glass to glass by 0.6 to 1.2 V, depending on the layer, so only the mean of many is a prediction. A state's shares are as the DFT code divides it among the atoms, and another division would give other shares.", "zero_of_the_shifts": "The blank only adds HfO₂ to HfO₂, which should shift nothing, yet its vacuum step lies 0.26 ± 0.05 V from that of the stack with no layer, for an unknown cause. So the zero of these shifts is unsure by about that much, and those from the blank were mostly more negative than the measured ones.", "threshold_shift_of_all_cells_V": {"mean": 0.035, "standard_error": 0.078, "cells": 127, "mean_from_the_stack_with_no_layer": 0.296}, "r2SCAN": {"vacuum_step_hafnia_less_silica_eV": -2.212, "slab_gap_eV": 3.862, "highest_filled_state_shares": {"O": 0.96, "Si": 0.03, "Hf": 0.01, "Lu": 0.01, "Ta": 0.0}, "lowest_empty_state_shares": {"O": 0.34, "Si": 0.0, "Hf": 0.09, "Lu": 0.0, "Ta": 0.56}, "threshold_shift_V": 0.552, "largest_force_left_eV_per_angstrom": 1.234, "dopants": {"Lu": {"effective_coordination_number": 5.2, "oxygen_bond_angstrom": 2.229, "share_of_its_oxygens_on_Si": 0.09, "share_of_its_oxygens_on_Hf": 1.0}, "Ta": {"effective_coordination_number": 4.75, "oxygen_bond_angstrom": 1.918, "share_of_its_oxygens_on_Si": 0.15, "share_of_its_oxygens_on_Hf": 0.77}}, "Si_O_Si_bridges": 44, "oxygens_on_one_Si": 8, "O_O_bonds": 0}, "structure_from_the_learned_potentials": {"cell_angstrom": [10.5, 10.5, 30.0], "elements": "O O O O O O Si O O O O Si O Si O O O O O O Si Si O O O Si O O Si Si O O Si O O O Si Si O O O Si O Si O Si O O O O O Si Si Si O O Si Si O Si O Si O Si O O O Si O O O Si O Hf Hf O O Hf O Hf Hf O O Hf O O Hf O O O O O Hf Hf Hf O O O O O O Hf O Hf O O O Hf O Hf O Hf Hf Hf O O Hf O O O O O O Hf O O O O O O O O Hf O O O Hf Hf O O Hf Hf O O O O O Lu Ta Ta O O O Ta O O O O O O O O O Ta Ta O O O Lu Ta", "tags": "01110010100100101010101110010100001011001011010001100111001001001101110112221122112222222111111122212222122211122111112121111222112112212122211111111111111111111111111111", "positions_angstrom": [[5.513, 0.102, 5.75], [9.494, 0.632, 9.927], [8.059, 7.426, 12.446], [6.028, 6.974, 10.602], [1.048, 9.253, 6.514], [4.401, 6.578, 8.638], [4.393, 3.701, 9.941], [0.268, 1.223, 5.709], [5.692, 1.003, 12.781], [9.171, 1.807, 7.695], [7.974, 6.078, 5.581], [5.516, 2.592, 12.707], [6.774, 4.021, 6.559], [9.333, 6.546, 8.323], [8.008, 10.433, 12.128], [2.059, 8.61, 8.827], [10.272, 6.355, 12.222], [5.366, 3.629, 8.641], [9.197, 6.615, 9.926], [2.837, 3.448, 9.201], [5.064, 7.728, 9.549], [8.251, 4.642, 6.36], [4.329, 5.065, 10.85], [9.794, 8.829, 11.095], [4.301, 3.184, 13.599], [6.03, 10.327, 8.764], [4.247, 4.987, 6.596], [6.257, 0.095, 10.318], [10.263, 1.562, 8.848], [2.403, 8.637, 10.405], [8.074, 7.434, 7.768], [4.642, 2.486, 6.342], [9.298, 1.867, 6.075], [9.106, 3.44, 5.638], [10.478, 0.67, 12.298], [2.879, 0.58, 6.249], [6.408, 10.37, 11.92], [1.32, 6.012, 11.961], [4.71, 0.629, 8.224], [7.489, 8.835, 5.654], [2.33, 0.68, 13.383], [4.408, 0.924, 6.634], [1.887, 7.343, 11.224], [1.581, 0.783, 12.007], [7.22, 0.104, 7.711], [5.247, 6.078, 11.731], [5.75, 8.758, 8.527], [9.016, 5.047, 7.749], [2.831, 7.26, 6.693], [1.927, 2.196, 11.306], [1.945, 10.048, 11.009], [1.318, 0.357, 6.63], [1.547, 7.996, 7.42], [1.582, 3.357, 10.244], [1.846, 5.498, 13.41], [1.401, 4.784, 10.93], [7.268, 7.373, 6.334], [4.265, 6.544, 7.016], [5.702, 9.062, 12.507], [5.257, 3.793, 7.028], [1.049, 0.831, 8.166], [4.734, 8.222, 13.514], [5.643, 7.14, 6.374], [7.098, 10.354, 6.099], [5.166, 2.79, 11.093], [4.012, 8.592, 10.41], [0.276, 7.023, 7.702], [9.427, 10.385, 11.365], [4.216, 6.964, 12.618], [0.223, 2.971, 9.474], [8.124, 0.929, 5.437], [9.294, 7.321, 11.392], [8.982, 3.173, 16.908], [0.38, 1.838, 24.132], [0.381, 7.092, 24.13], [5.633, 2.991, 24.554], [8.542, 0.359, 16.535], [5.775, 3.595, 18.894], [9.134, 8.242, 24.555], [9.131, 9.677, 23.027], [0.426, 0.918, 20.43], [0.389, 2.175, 18.625], [2.125, 8.24, 24.557], [7.38, 7.094, 24.136], [7.38, 0.588, 22.546], [3.88, 0.588, 22.544], [2.13, 4.426, 23.034], [5.631, 8.242, 24.563], [9.131, 5.8, 24.504], [5.849, 4.34, 20.778], [6.782, 3.133, 13.711], [9.198, 8.158, 17.481], [5.252, 4.051, 15.112], [10.223, 7.653, 15.612], [7.489, 0.585, 20.357], [3.306, 0.754, 15.97], [7.384, 3.314, 22.739], [3.88, 5.839, 22.549], [0.384, 5.831, 22.551], [7.516, 4.746, 18.754], [0.382, 3.305, 22.742], [3.88, 7.09, 24.135], [5.628, 0.55, 24.501], [2.129, 9.675, 23.025], [0.234, 3.534, 14.844], [0.38, 8.555, 22.732], [2.133, 5.798, 24.505], [5.632, 4.431, 23.03], [5.597, 0.001, 20.765], [3.684, 0.731, 20.453], [0.152, 4.718, 18.826], [5.63, 9.679, 23.031], [9.134, 4.429, 23.033], [7.369, 5.77, 20.513], [0.718, 7.64, 19.473], [4.724, 5.136, 18.131], [1.937, 9.911, 14.838], [2.102, 2.029, 20.573], [2.128, 2.987, 24.562], [9.16, 1.908, 20.495], [3.881, 3.313, 22.744], [0.604, 0.614, 15.718], [1.979, 4.818, 20.773], [2.0, 8.967, 18.48], [4.179, 2.27, 19.0], [9.129, 0.548, 24.499], [3.881, 8.562, 22.746], [0.38, 0.581, 22.547], [9.131, 4.613, 20.887], [9.193, 9.867, 20.911], [7.379, 5.84, 22.551], [0.247, 10.072, 18.899], [0.312, 2.27, 16.503], [9.131, 2.99, 24.559], [5.629, 5.8, 24.503], [6.017, 7.151, 20.036], [7.381, 1.844, 24.128], [0.336, 5.863, 20.432], [7.38, 8.562, 22.744], [2.129, 0.545, 24.498], [3.879, 1.84, 24.13], [9.092, 3.358, 18.975], [2.143, 9.932, 20.786], [6.221, 7.802, 17.291], [5.359, 2.787, 16.733], [3.635, 5.106, 15.452], [7.743, 9.645, 18.884], [8.554, 3.94, 14.935], [7.382, 6.768, 14.105], [9.439, 8.655, 19.306], [6.855, 5.236, 15.378], [9.122, 6.04, 14.727], [8.917, 7.143, 20.334], [4.526, 1.047, 17.201], [5.793, 7.642, 14.611], [3.511, 10.409, 18.539], [6.312, 5.572, 12.843], [8.181, 8.368, 15.198], [1.44, 8.681, 16.67], [0.526, 8.624, 14.196], [0.942, 6.088, 16.101], [7.113, 2.086, 19.074], [3.562, 8.891, 14.308], [7.6, 9.399, 16.769], [5.109, 6.953, 18.433], [1.973, 3.441, 16.775], [5.879, 10.383, 16.79], [3.436, 7.638, 18.692], [2.09, 3.574, 19.008], [1.788, 4.782, 15.186]]}, "structure_after_r2SCAN": {"cell_angstrom": [10.5, 10.5, 30.0], "elements": "O O O O O O Si O O O O Si O Si O O O O O O Si Si O O O Si O O Si Si O O Si O O O Si Si O O O Si O Si O Si O O O O O Si Si Si O O Si Si O Si O Si O Si O O O Si O O O Si O Hf Hf O O Hf O Hf Hf O O Hf O O Hf O O O O O Hf Hf Hf O O O O O O Hf O Hf O O O Hf O Hf O Hf Hf Hf O O Hf O O O O O O Hf O O O O O O O O Hf O O O Hf Hf O O Hf Hf O O O O O Lu Ta Ta O O O Ta O O O O O O O O O Ta Ta O O O Lu Ta", "tags": "01110010100100101010101110010100001011001011010001100111001001001101110112221122112222222111111122212222122211122111112121111222112112212122211111111111111111111111111111", "positions_angstrom": [[5.513, 0.102, 5.75], [9.482, 0.632, 9.915], [8.046, 7.316, 12.375], [6.014, 6.92, 10.603], [1.048, 9.253, 6.514], [4.401, 6.578, 8.638], [4.388, 3.666, 9.931], [0.268, 1.223, 5.709], [5.605, 0.928, 12.759], [9.171, 1.807, 7.695], [7.974, 6.078, 5.581], [5.538, 2.524, 12.636], [6.774, 4.021, 6.559], [9.333, 6.546, 8.323], [8.008, 10.482, 12.154], [2.059, 8.61, 8.827], [10.343, 6.439, 12.203], [5.366, 3.629, 8.641], [9.21, 6.601, 9.921], [2.837, 3.448, 9.201], [5.078, 7.721, 9.55], [8.251, 4.642, 6.36], [4.311, 5.013, 10.87], [9.758, 8.85, 11.098], [4.352, 3.21, 13.503], [6.03, 10.327, 8.764], [4.247, 4.987, 6.596], [6.284, 0.058, 10.321], [10.263, 1.562, 8.848], [2.448, 8.695, 10.383], [8.074, 7.434, 7.768], [4.642, 2.486, 6.342], [9.298, 1.867, 6.075], [9.106, 3.44, 5.638], [10.46, 0.704, 12.269], [2.879, 0.58, 6.249], [6.415, 10.339, 11.922], [1.362, 6.054, 11.856], [4.71, 0.629, 8.224], [7.489, 8.835, 5.654], [2.233, 0.773, 13.409], [4.408, 0.924, 6.634], [1.945, 7.389, 11.169], [1.555, 0.828, 11.993], [7.22, 0.104, 7.711], [5.222, 6.04, 11.73], [5.75, 8.758, 8.527], [9.016, 5.047, 7.749], [2.831, 7.26, 6.693], [1.906, 2.251, 11.314], [1.983, 10.092, 11.031], [1.318, 0.357, 6.63], [1.547, 7.996, 7.42], [1.566, 3.379, 10.208], [1.951, 5.492, 13.258], [1.348, 4.844, 10.812], [7.268, 7.373, 6.334], [4.265, 6.544, 7.016], [5.829, 8.986, 12.539], [5.257, 3.793, 7.028], [1.049, 0.831, 8.166], [4.823, 8.158, 13.516], [5.643, 7.14, 6.374], [7.098, 10.354, 6.099], [5.171, 2.719, 11.033], [4.057, 8.64, 10.405], [0.276, 7.023, 7.702], [9.406, 10.408, 11.358], [4.212, 6.976, 12.587], [0.203, 2.975, 9.464], [8.124, 0.929, 5.437], [9.312, 7.327, 11.36], [9.189, 3.279, 16.795], [0.555, 2.208, 23.902], [0.556, 7.463, 23.901], [5.808, 3.362, 24.324], [8.876, 0.466, 15.929], [5.947, 4.038, 18.561], [9.31, 8.613, 24.325], [9.307, 10.048, 22.797], [0.65, 1.308, 20.253], [0.599, 2.568, 18.545], [2.301, 8.611, 24.327], [7.555, 7.465, 23.906], [7.555, 0.959, 22.316], [4.055, 0.959, 22.314], [2.306, 4.798, 22.804], [5.806, 8.613, 24.333], [9.306, 6.171, 24.274], [6.052, 4.743, 20.536], [6.858, 3.078, 13.52], [9.398, 8.473, 17.304], [5.398, 4.382, 14.709], [10.385, 7.7, 15.557], [7.655, 0.967, 20.117], [3.81, 0.964, 15.526], [7.559, 3.685, 22.509], [4.056, 6.21, 22.319], [0.559, 6.202, 22.321], [7.721, 5.134, 18.496], [0.557, 3.676, 22.512], [4.055, 7.461, 23.905], [5.803, 0.921, 24.271], [2.305, 10.046, 22.796], [0.438, 3.461, 14.729], [0.556, 8.926, 22.502], [2.309, 6.169, 24.275], [5.807, 4.802, 22.8], [5.78, 0.333, 20.516], [3.89, 1.101, 20.197], [0.335, 5.091, 18.605], [5.805, 10.05, 22.801], [9.31, 4.8, 22.803], [7.548, 6.119, 20.282], [0.916, 8.032, 19.261], [4.756, 5.622, 18.106], [2.148, 9.967, 14.846], [2.325, 2.416, 20.408], [2.304, 3.358, 24.332], [9.334, 2.249, 20.304], [4.056, 3.684, 22.515], [1.36, 0.581, 16.414], [2.153, 5.207, 20.578], [2.136, 9.416, 18.186], [4.402, 2.697, 18.833], [9.305, 0.918, 24.269], [4.057, 8.933, 22.516], [0.555, 0.952, 22.317], [9.311, 4.967, 20.666], [9.32, 10.205, 20.71], [7.555, 6.212, 22.321], [0.411, 10.444, 18.757], [0.574, 2.369, 16.48], [9.306, 3.361, 24.329], [5.804, 6.171, 24.274], [6.279, 7.584, 19.85], [7.556, 2.215, 23.898], [0.51, 6.234, 20.192], [7.555, 8.933, 22.514], [2.304, 0.916, 24.268], [4.055, 2.211, 23.9], [9.269, 3.71, 18.807], [2.324, 10.344, 20.576], [6.31, 8.236, 17.124], [5.526, 3.245, 16.52], [3.774, 5.309, 15.285], [8.044, 10.108, 18.579], [8.749, 3.899, 14.789], [7.539, 6.824, 14.129], [9.65, 9.0, 19.146], [7.15, 5.234, 15.293], [9.316, 6.094, 14.639], [9.138, 7.49, 20.166], [4.755, 1.449, 16.928], [5.822, 7.487, 14.613], [3.6, 10.923, 18.234], [6.214, 5.502, 12.913], [8.26, 8.387, 15.104], [1.726, 8.527, 16.528], [0.581, 8.845, 14.21], [1.088, 6.092, 15.928], [7.274, 2.506, 18.904], [3.699, 8.917, 14.299], [7.821, 9.709, 16.572], [5.224, 7.446, 18.342], [2.212, 3.532, 16.636], [6.233, 10.87, 16.696], [3.687, 8.322, 18.777], [2.364, 3.946, 18.866], [1.97, 4.819, 15.026]]}, "run_times": ["melt and quench of 2 cells with the learned potential PET-MAD, 64 runs (170 atoms): 3,289 to 6,056 s each on 4 vCPUs (AMD EPYC, Intel Xeon).", "r²SCAN relaxation, 127 runs (170 atoms): 133 to 1,243 s each on 16 vCPUs (AMD EPYC, Intel Xeon).", "HSE06 single point, 4 runs (170 atoms): 658 to 1,104 s each on 16 vCPUs (AMD EPYC, Intel Xeon)."]}